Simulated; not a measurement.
{"formula": "Na2S", "space_group": "Fm-3m", "property": "the elastic constants, and the bulk, shear and Young's moduli, in a hybrid", "method": {"name": "small strains in a hybrid, starting from the crystal as relaxed in B3LYP", "program": "dft", "run_in": "B3LYP", "as_run": ["The DFT code strained the relaxed crystal in B3LYP. Its stresses are corrected for a coarse k-mesh by runs of r²SCAN."], "in_general": "The crystal is strained slightly along each independent direction, in the hybrid that relaxed it and its own magnetic order. Each cell's atoms are relaxed on a coarse k-mesh, and r²SCAN's change of stress on a fine one corrects for that, except in a magnetic or correlated insulator, or where a strain nearly closes r²SCAN's gap. The moduli are Hill's means at 0 K. The DFT code relaxes the crystal and each strained cell's atoms, and gives the stresses. Our own scripts combine them and fit the constants."}, "notes": ["The DFT code strained the relaxed crystal in B3LYP. Its stresses are corrected for a coarse k-mesh by runs of r²SCAN."], "structure": {"cell": {"a": 6.558}, "sites": [["Na", "8c", 0.25, 0.25, 0.25], ["S", "4a", 0, 0, 0]], "relaxed_in": "B3LYP", "starting_structure": "a measured one from the Crystallography Open Database"}, "values": {"bulk_modulus_in_GPa": 29, "shear_modulus_in_GPa": 19, "Young's_modulus_in_GPa": 47}, "notes_on_the_results": {"notes": ["Elastic constants in GPa (atoms relaxed under strains of about 1%): C₁₁ = 56.3, C₁₂ = 15.5, C₄₄ = 18.6.", "A polycrystal, by Hill's mean: bulk modulus 29.1 GPa, shear modulus 19.3 GPa, Young's modulus 47.4 GPa, Poisson's ratio 0.23.", "Held at the hybrid's lattice and not its own, and with its atoms relaxed, r²SCAN gives a bulk modulus of 28.0 GPa and a shear modulus of 19.1 GPa."]}, "run_times": {"this_calculation": ["r²SCAN relaxation in a fixed cell for the elastic constants, 3 runs (3 atoms, 7×7×7 k-mesh): from 4 s (1 step) to 5 s (3 steps) on 4 vCPUs (AMD EPYC), summing to 14 s.", "B3LYP relaxation in a fixed cell for the elastic constants, 2 runs (3 atoms, 4×4×4 k-mesh, 1 step): 4 to 7 s each on 16 vCPUs.", "r²SCAN single point for the elastic constants, 4 runs (3 atoms): from 3 s (4×4×4 k-mesh) to 3 s (7×7×7 k-mesh) on 4 vCPUs (AMD EPYC), summing to 12 s.", "Together these used 4.7 vCPU-minutes."]}}